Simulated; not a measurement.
{"formula": "Rb2CdCl2F2", "space_group": "I4/mmm", "property": "relaxed structure and formation energy", "method": {"name": "r²SCAN+rVV10", "program": "dft"}, "notes": ["A learned potential took the relaxation's first steps, and DFT finished it. No distortion of lower symmetry was looked for, except any that an order of spins or orbitals brings, so the crystal may be unstable against one.", "The hull is built from a list of measured and predicted phases of these elements, in the same method. Most of those were relaxed by a learned potential and then loosely by DFT, which in a few left the potential's cell as it was.", "The formation energy is relative to bcc Rb, hcp Cd, Cl₂ molecules and F₂ molecules.", "Our list of phases has no other structure of this formula, so none was compared.", "The gap of a halide in r²SCAN+rVV10 is typically 25 to 35% too narrow, by our tests."], "values": {"formation_energy_eV_per_atom": -2.425, "energy_above_hull_meV_per_atom": 0, "cohesive_energy_eV_per_atom": 3.48, "band_gap_eV": 4.46, "gap_is_direct": false, "least_direct_gap_eV": 4.7, "density_g_per_cm3": 4.03, "volume_Å3_per_atom": 23.09, "magnetic_order": "none", "dimensions_of_bonding": 3, "is_polar": false, "nearest_neighbours_Å": {"Cd–F": 2.28, "Cd–Cl": 2.55, "Rb–F": 3.01}, "neighbours": {"Rb": "4 F at 3.01 Å and 5 Cl (4 at 3.27 and 1 at 3.29 Å)", "Cd": "4 F at 2.28 Å and 2 Cl at 2.55 Å [CdF₄Cl₂ octahedron]", "Cl": "1 Cd at 2.55 Å and 5 Rb (4 at 3.27 and 1 at 3.29 Å)", "F": "2 Cd at 2.28 Å (180° apart) and 4 Rb at 3.01 Å"}, "shortest_distances_of_other_pairs_Å": {"Rb–Cd": 3.77, "Rb–Rb": 3.92}, "lowest_mixture_of_other_formulas": [{"formula": "Rb3Cd2Cl2F5", "space_group": "I4/mmm", "share_of_atoms": 0.686, "formation_energy_eV_per_atom": -2.558, "structure_is_from": "Alexandria"}, {"formula": "Rb4CdCl6", "space_group": "R-3c", "share_of_atoms": 0.314, "formation_energy_eV_per_atom": -2.092, "structure_is_from": "the Materials Project"}], "energy_above_that_mixture_meV_per_atom": -13}, "structure": {"cell": {"a": 4.553, "c": 15.599}, "sites": [["Rb", "4e", 0, 0, 0.3742], ["Cd", "2a", 0, 0, 0], ["Cl", "4e", 0, 0, 0.1636], ["F", "4c", 0, 0.5, 0]], "relaxed_in": "r²SCAN+rVV10", "before_relaxation": {"source": "a calculated one, made by putting other elements into a structure from the Materials Project or the Crystallography Open Database and relaxing it with the learned potential PET-OMat", "space_group": "I4/mmm", "cell": {"a": 4.679, "c": 16.096}, "sites": [["Rb", "4e", 0, 0, 0.3725], ["Cd", "2a", 0, 0, 0], ["Cl", "4e", 0, 0, 0.1603], ["F", "4c", 0, 0.5, 0]]}}, "notes_on_the_results": {"notes": ["Through its 2 Cl and 4 F, Cd shares corners with 4 Cd (Cd–F–Cd 180°). That count leaves out Rb.", "The relaxed crystal is itself among the listed phases, one from Alexandria.", "No moments survive from a start with parallel spins.", "The band gap is indirect, from the zone-boundary point k = (0.5, 0.5, 0) to Γ. The least direct gap lies at Γ. Here k is in the reciprocal axes of the conventional cell."], "on_the_method": {"known_error": "On compounds with a large volume per atom in our tests, it missed measured formation enthalpies by 0.06 eV per atom and volumes by 1.7% on average. Its competing phases and elements may have used any of our builds. Put on one zero, their energies agreed within 0.13 meV per atom in nine of ten, but about one magnetic run in fifty ended in another state."}}, "run_times": {"relaxation_and_ground_state": ["r²SCAN+rVV10 single point, 2 runs (7 atoms): 6 s (243 k-points) and 7 s (75 k-points, spin-polarised) on 4 vCPUs (AMD EPYC).", "r²SCAN+rVV10 relaxation (7 atoms, 75 k-points, 5 steps): 8 s on 4 vCPUs (AMD EPYC).", "r²SCAN+rVV10 single point with band energies, 2 runs (7 atoms, 75 k-points): 5 s (bands at 7 k-points) and 6 s (bands at 55 k-points) on 4 vCPUs (AMD EPYC).", "Together these used 2.1 vCPU-minutes."]}}